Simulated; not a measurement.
{"material": "Sb(0001) on HfSi(111) (FeB structure)", "family": "metal films on silicides and a germanide", "design": {"metal": "Sb(0001)", "substrate": "HfSi(111)"}, "interface": "Sb(0001) on HfSi(111) (FeB structure)", "metal_structure": "α-arsenic", "model": "A clean film on a clean face, at 0 K. It is strained to a common cell with at least six of its atoms to a layer, and never to a smaller one or a multiple of that, even where the two lattices match, so it usually meets the face at many different sites. The work of adhesion is the work to part them, or twice the metal's surface energy if that is less. The contact angle follows from it by the Young–Dupré equation.", "method": "r²SCAN+rVV10 with PAW at 450 eV, in the DFT code. The learned potential PET-MAD searched for the face's reconstruction and the film's placing, and DFT relaxed the lowest that it found, with the ceramic's lower half held and the film's outer layers rigid. There is no dipole correction. Each material's crystal and surface energy, and an insulator's band edges, were calculated once beforehand, and aren't among this design's timed runs.", "check_against_measurements": {"summary": "No measurement of wetting was found for these crystals, so the values are unchecked. On insulating oxides and halides, the same method's changes were 0.73 J/m² off, against 0.84 for predicting none.", "properties": {}}, "work_of_adhesion_J_per_m2": 0.6, "work_to_part_J_per_m2": 0.95, "work_to_part_before_sides_relax_J_per_m2": 1.18, "work_to_part_by_PET_MAD_J_per_m2": 0.76, "given_back_as_sides_relax_J_per_m2": {"film": 0.17, "ceramic": 0.05}, "contact_angle_degrees": 0, "metal_surface_energy_J_per_m2": 0.3, "ceramic_surface_energy_mean_of_both_faces_J_per_m2": 2.16, "first_layer_above_highest_ceramic_atom_angstrom": 1.81, "first_layer_to_nearest_ceramic_atom": {"Sb–Si": {"least_angstrom": 2.8, "mean_angstrom": 3.12, "film_atoms": 6, "film_atoms_near_the_least": 4, "near_means_within_angstrom": 0.35}, "Sb–Hf": {"least_angstrom": 2.87, "mean_angstrom": 3.09, "film_atoms": 6, "film_atoms_near_the_least": 5, "near_means_within_angstrom": 0.35}}, "in_the_top_angstrom_of_a_cell_of_the_bare_face": "2 Si and 1 Hf", "area_angstrom2": 96.5, "film_principal_strains": [0.0019, -0.0106], "angle_as_laid_between_film_shortest_in_plane_bond_and_face_shortest_repeat_degrees": 0.0, "k_mesh": [3, 2, 1], "crystals": ["HfSi is indexed in Pnma, with a = 6.851 Å, b = 3.763 Å, c = 5.215 Å, as DFT relaxed it. It started from the Crystallography Open Database's entry 1538648, which PET-MAD relaxed first.", "Sb is indexed in R-3m, with a = 4.328 Å, c = 11.344 Å, as DFT relaxed it. It started from the Crystallography Open Database's entry 9009655, which PET-MAD relaxed first."], "structure_relaxed_by_PET_MAD": {"cell_angstrom": [[-6.005, -6.171, 0.0], [9.629, -6.171, 0.0], [0.0, 0.0, 29.899]], "elements": ["Si", "Si", "Hf", "Hf", "Si", "Si", "Hf", "Hf", "Hf", "Hf", "Si", "Si", "Hf", "Hf", "Si", "Si", "Si", "Si", "Hf", "Hf", "Si", "Si", "Hf", "Hf", "Hf", "Hf", "Si", "Si", "Hf", "Hf", "Si", "Si", "Si", "Si", "Hf", "Hf", "Si", "Si", "Hf", "Hf", "Hf", "Hf", "Si", "Si", "Hf", "Hf", "Si", "Si", "Sb", "Sb", "Sb", "Sb", "Sb", "Sb", "Sb", "Sb", "Sb", "Sb", "Sb", "Sb", "Sb", "Sb", "Sb", "Sb", "Sb", "Sb", "Sb", "Sb", "Sb", "Sb", "Sb", "Sb", "Sb", "Sb", "Sb", "Sb", "Sb", "Sb", "Sb", "Sb", "Sb", "Sb", "Sb", "Sb"], "positions_angstrom": [[7.946, -6.635, 5.5], [0.129, -6.635, 5.5], [5.417, -6.134, 6.208], [-2.4, -6.134, 6.208], [5.058, -10.811, 6.098], [3.246, -4.64, 6.098], [-2.455, -2.816, 6.578], [-0.644, -8.987, 6.578], [0.598, -4.265, 6.808], [2.41, -10.435, 6.808], [4.524, -8.578, 6.83], [2.712, -2.407, 6.83], [2.326, -7.006, 7.178], [0.514, -0.835, 7.178], [7.59, -6.695, 7.841], [-0.227, -6.695, 7.841], [-1.606, -4.717, 8.232], [6.211, -4.717, 8.232], [-4.214, -4.425, 8.848], [3.603, -4.425, 8.848], [3.197, -9.064, 8.978], [1.386, -2.893, 8.978], [5.404, -7.248, 9.264], [-2.412, -7.248, 9.264], [-1.195, -2.419, 9.561], [0.622, -8.589, 9.572], [2.81, -6.822, 9.861], [-5.01, -6.819, 9.854], [0.616, -5.271, 9.968], [2.426, -11.434, 9.973], [-2.005, -4.956, 10.574], [5.825, -4.936, 10.606], [6.22, -9.186, 10.957], [4.44, -3.011, 10.988], [3.649, -8.831, 11.706], [1.86, -2.687, 11.627], [-0.338, -1.118, 11.917], [1.438, -7.271, 11.932], [-4.185, -5.473, 12.088], [3.629, -5.485, 12.058], [6.664, -6.878, 12.237], [-1.191, -6.859, 12.304], [0.98, -5.041, 12.729], [2.828, -11.213, 12.693], [-1.21, -3.556, 12.645], [0.604, -9.738, 12.788], [5.865, -9.243, 13.295], [3.989, -3.086, 13.315], [-3.653, -10.376, 15.288], [4.976, -12.393, 15.008], [0.34, -11.97, 14.888], [-0.712, -7.098, 15.195], [2.012, -15.571, 15.505], [-2.452, -14.491, 14.794], [-3.009, -7.892, 16.809], [-0.642, -16.147, 16.594], [1.043, -9.252, 15.964], [-5.951, -11.124, 17.047], [2.552, -12.988, 16.631], [-1.912, -12.222, 16.696], [-4.16, -12.767, 19.107], [-5.368, -8.653, 19.107], [0.05, -13.795, 19.107], [-1.158, -9.681, 19.107], [-2.365, -5.567, 19.107], [3.053, -10.71, 19.107], [-3.562, -10.367, 20.617], [4.859, -12.424, 20.617], [0.648, -11.395, 20.617], [-0.559, -7.282, 20.617], [1.856, -15.509, 20.617], [-2.354, -14.481, 20.617], [-2.964, -7.967, 22.888], [-0.548, -16.195, 22.888], [1.247, -8.996, 22.888], [-5.966, -11.053, 22.888], [2.455, -13.11, 22.888], [-1.756, -12.081, 22.888], [-4.16, -12.767, 24.399], [-5.368, -8.653, 24.399], [0.05, -13.795, 24.399], [-1.158, -9.681, 24.399], [-2.365, -5.567, 24.399], [3.053, -10.71, 24.399]]}, "structure_relaxed_by_DFT": {"cell_angstrom": [[-6.005, -6.171, 0.0], [9.629, -6.171, 0.0], [0.0, 0.0, 29.899]], "elements": ["Si", "Si", "Hf", "Hf", "Si", "Si", "Hf", "Hf", "Hf", "Hf", "Si", "Si", "Hf", "Hf", "Si", "Si", "Si", "Si", "Hf", "Hf", "Si", "Si", "Hf", "Hf", "Hf", "Hf", "Si", "Si", "Hf", "Hf", "Si", "Si", "Si", "Si", "Hf", "Hf", "Si", "Si", "Hf", "Hf", "Hf", "Hf", "Si", "Si", "Hf", "Hf", "Si", "Si", "Sb", "Sb", "Sb", "Sb", "Sb", "Sb", "Sb", "Sb", "Sb", "Sb", "Sb", "Sb", "Sb", "Sb", "Sb", "Sb", "Sb", "Sb", "Sb", "Sb", "Sb", "Sb", "Sb", "Sb", "Sb", "Sb", "Sb", "Sb", "Sb", "Sb", "Sb", "Sb", "Sb", "Sb", "Sb", "Sb"], "positions_angstrom": [[7.946, -6.635, 5.5], [0.129, -6.635, 5.5], [5.417, -6.134, 6.208], [-2.4, -6.134, 6.208], [5.058, -10.811, 6.098], [3.246, -4.64, 6.098], [-2.455, -2.816, 6.578], [-0.644, -8.987, 6.578], [0.598, -4.265, 6.808], [2.41, -10.435, 6.808], [4.524, -8.578, 6.83], [2.712, -2.407, 6.83], [2.326, -7.006, 7.178], [0.514, -0.835, 7.178], [7.59, -6.695, 7.841], [-0.227, -6.695, 7.841], [-1.606, -4.717, 8.232], [6.211, -4.717, 8.232], [-4.214, -4.425, 8.848], [3.603, -4.425, 8.848], [3.197, -9.064, 8.978], [1.386, -2.893, 8.978], [5.404, -7.248, 9.264], [-2.412, -7.248, 9.264], [-1.186, -2.425, 9.551], [0.634, -8.596, 9.559], [2.813, -6.82, 9.856], [-5.005, -6.815, 9.852], [0.612, -5.279, 9.951], [2.429, -11.433, 9.956], [-2.006, -4.977, 10.583], [5.83, -4.939, 10.607], [6.233, -9.185, 10.959], [4.444, -2.999, 10.977], [3.667, -8.82, 11.701], [1.858, -2.684, 11.599], [-0.347, -1.128, 11.933], [1.448, -7.283, 11.943], [-4.202, -5.471, 12.078], [3.632, -5.469, 12.042], [6.651, -6.874, 12.254], [-1.176, -6.863, 12.304], [0.996, -5.053, 12.722], [2.821, -11.232, 12.689], [-1.206, -3.566, 12.637], [0.585, -9.734, 12.785], [5.881, -9.256, 13.273], [3.978, -3.066, 13.292], [-3.737, -10.412, 15.173], [4.982, -12.388, 15.025], [0.346, -11.977, 14.906], [-0.777, -7.114, 15.2], [1.993, -15.601, 15.499], [-2.533, -14.594, 14.781], [-3.035, -7.953, 16.79], [-0.644, -16.17, 16.63], [0.973, -9.276, 16.013], [-5.978, -11.13, 17.054], [2.558, -13.018, 16.619], [-1.983, -12.299, 16.589], [-4.163, -12.769, 19.056], [-5.371, -8.655, 19.056], [0.047, -13.797, 19.056], [-1.161, -9.684, 19.056], [-2.369, -5.57, 19.056], [3.05, -10.712, 19.056], [-3.565, -10.369, 20.566], [4.856, -12.426, 20.566], [0.645, -11.398, 20.566], [-0.563, -7.284, 20.566], [1.853, -15.512, 20.566], [-2.357, -14.483, 20.566], [-2.967, -7.97, 22.837], [-0.551, -16.197, 22.837], [1.244, -8.998, 22.837], [-5.969, -11.055, 22.837], [2.451, -13.112, 22.837], [-1.759, -12.083, 22.837], [-4.163, -12.769, 24.347], [-5.371, -8.655, 24.347], [0.047, -13.797, 24.347], [-1.161, -9.684, 24.347], [-2.369, -5.57, 24.347], [3.05, -10.712, 24.347]]}, "work_of_adhesion_is_capped": "The calculated work to part is larger than the metal's own work of cohesion, so the work of adhesion is the latter. The work to part is the interface's, and a margin of under about 0.1 J/m² doesn't settle which would break first.", "run_times": ["search of a film's placings with PET-MAD (84 atoms): 77 s on 16 vCPUs (AMD EPYC).", "r²SCAN+rVV10 relaxation of a slab, 5 runs (36 to 84 atoms): 34 to 122 s each on 16 vCPUs (AMD EPYC)."]}